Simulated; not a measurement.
{"formula": "CuAgAu2", "space_group": "P4/mmm", "property": "plasma frequency and Fermi velocity", "method": {"name": "r²SCAN", "program": "The DFT code and BoltzTraP2 26.3.1", "known_error": "In our tests on 28 metals, its plasma frequencies missed the measured ones by 13% in the median and were mostly too high, most of all in the magnets Fe and FeSn, at 1.7 and 2.6 times the measured."}, "notes": ["BoltzTraP2 interpolated the bands from 1836 irreducible k-points. The sums over the Fermi surface are at 300 K, without spin–orbit coupling. The plasma frequency is Drude's, unscreened. All electrons are taken to have one mean free path λ, which isn't calculated. Correlations that make electrons heavier are left out."], "caution": "The crystal's structure or ground state is in some doubt; see the notes after the results.", "values": {"plasma_frequency_eV": 7.96, "rms_fermi_velocity_1e5_m_per_s": 12.1, "resistivity_times_mean_free_path_1e-16_ohm_m2": 9.84, "lowest_plasma_frequency_eV": 7.76, "highest_plasma_frequency_eV": 8.07, "resistivity_times_mean_free_path_along_best_axis_1e-16_ohm_m2": 9.48, "resistivity_times_mean_free_path_along_worst_axis_1e-16_ohm_m2": 10.6}, "structure": {"cell": {"a": 4.02, "c": 3.964}, "sites": [["Cu", "1a", 0, 0, 0], ["Ag", "1c", 0.5, 0.5, 0], ["Au", "2e", 0, 0.5, 0.5]], "relaxed_in": "r²SCAN", "starting_structure": "a calculated one from the Alexandria database"}, "ground_state": {"method": "r²SCAN", "program": "dft", "energy_above_hull_meV_per_atom": 45, "magnetic_order": "none"}, "notes_on_the_results": {"notes": ["The plasma frequency is 8.07 eV in the ab plane and 7.76 along c, with a root mean square of 7.96. On their own k-mesh, these sums have 0.27 states per eV and atom at the Fermi level.", "The resistivity times λ is 9.48 × 10⁻¹⁶ Ω m² in the ab plane and 10.6 along c, with a harmonic mean of 9.84.", "The remaining notes are on the crystal's structure and ground state.", "The crystal lies 45 meV per atom above another structure of this formula, one from Alexandria in space group P4/mmm too but with its atoms arranged differently."]}, "run_times": {"this_property": ["r²SCAN single point with band energies, 6 runs (4 atoms, 686 k-points): from 7 s (bands at 115 k-points) to 30 s (bands at 320 k-points) on 4 vCPUs (Intel Xeon), summing to 90 s.", "r²SCAN single point with band energies (4 atoms, 686 k-points, bands at 1,836 k-points): 12 s on 16 vCPUs (Intel Xeon).", "BoltzTraP2, band interpolation and Boltzmann transport, 4 runs (4 atoms, 3 bands): from 9 s (115 irreducible k-points) to 29 s (1,836 irreducible k-points) on 4 vCPUs (AMD EPYC), summing to 60 s.", "Together these used 13 vCPU-minutes."]}}